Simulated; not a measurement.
{"formula": "Gd2Ti2O7", "space_group": "Fd-3m", "property": "a calculation that gave no result", "of": {"calculation": "a search for hops in a learned potential", "settings": {"ion": "Gd", "by": "interstitial"}}, "method": {"name": "a search for hops in a learned potential, for the crystal as relaxed in r²SCAN", "program": "UPET 0.3.1, and the DFT code"}, "notes": ["The remaining notes are on the crystal's structure and ground state.", "In a wide-gap oxide of Ti, V, Nb, Ta, Mo or W, the gap in r²SCAN is typically 0 to 15% below the measured edge of absorption, by our tests.", "r²SCAN can choose the wrong magnetic order, or give one to a crystal that really has none."], "caution": "The crystal's structure or ground state is in some doubt; see the notes after the results.", "structure": {"origin_choice": 2, "cell": {"a": 10.178}, "sites": [["Gd", "16c", 0, 0, 0], ["Ti", "16d", 0.5, 0.5, 0.5], ["O", "8a", 0.125, 0.125, 0.125], ["O", "48f", 0.4225, 0.125, 0.125]], "relaxed_in": "r²SCAN", "starting_structure": "a calculated one from the Materials Project"}, "ground_state": {"method": "r²SCAN", "program": "dft", "energy_above_hull_meV_per_atom": 0, "magnetic_order": "antiferromagnetic"}, "notes_on_the_results": {"notes": ["No barrier is given for interstitial Gd, since the search in the learned potential failed to reach the saddle of a hop that may decide the barrier. So DFT had no sound path to calculate. The search ran in the learned potential PET-OMat, in a supercell of 88 atoms that repeats every 10.2 Å, with the crystal's lattice held. The interstitial and its saddles were then relaxed again in a cell of 176 atoms (14.4 Å), whose energies are given. The potential has no notion of charge. The interstitial can rest in several forms. Form A is at (0.00, 0.25, 0.00), with 7 O at 2.19 to 2.34 Å and 3 Ti at 2.89 Å. Form B, which is 1.13 eV higher, is at (0.09, 0.10, 0.61), with 6 O at 2.16 to 2.33 Å and 4 Ti at 2.54 to 2.84 Å. Energies are counted from the interstitial's lowest form. The interstitial's lowest hops are one from form A to form B, of 2.06 Å, with its saddle at 1.53 eV; one from form A to form B, in which 2 atoms move together, by 3.80 and 2.53 Å, at 1.68 eV (2.11 in the smaller cell); one from form A to form A, in which 2 atoms move together, by 2.53 and 2.53 Å, at 2.47 eV (3.05 in the smaller cell); another from form A to form B, in which 2 atoms move together, by 3.80 and 2.53 Å, at 2.47 eV (3.04 in the smaller cell). Of 20 candidate hops, 4 were followed to a saddle. As the potential relaxes them, without DFT, the hops that it followed to a saddle cross the crystal in all three directions at 1.68 eV, which fails a check and may be far off. That figure doesn't count as a value. As the potential relaxes it, a form of the interstitial has equivalent places 0.6 Å apart, which the search counts as one. No saddle was sought for the step between them, so if the path needs that step, the barrier may be higher. Halfway along, and roughly relaxed by the potential in the smaller cell, one hop whose saddle wasn't reached lies at 0.48 eV (though its saddle is probably over 1.13). The search broke down there, so that is no result. Its band had its highest image at 52.83 eV when given up, which is no result either. Every barrier, place, length and energy here, but the perfect crystal's, comes from structures that the learned potential relaxed and DFT didn't. Fixed settings of the search for hops, unless a run says otherwise: BFGS relaxes the defect's forms to 0.015 eV/Å or for 150 steps, whichever comes first. A band starts with 5 to 9 images between its ends, and has springs of 1 eV/Å² and the improved tangent. FIRE moves it to 0.3 eV/Å or for 25 steps, and then, with its top image climbing and looser limits for the others, to 0.04 eV/Å or for 80 steps. A band that passes a resting place is split there. A top image that hasn't settled is then moved on its own, by BFGS. A hop is given up if its ends relax to other places, if over 0.12 eV/Å is left on its top image, or if an atom jumps over 2.2 Å between images. In a larger cell BFGS relaxes each form and saddle to 0.01 eV/Å or for 110 steps, with a saddle kept from moving along its band. Any band still running 120 minutes into the search is stopped, and so is any relaxation at 180 minutes. Within one search, any second potential only recalculates the energies, with no atom moved, and its figures aren't given here.", "The remaining notes are on the crystal's structure and ground state.", "Learned potentials relaxed some other structures of this formula and put them higher, and DFT didn't calculate them, so one may still be lower."]}, "run_times": {"this_calculation": ["The learned potential PET-OMat, relaxations and nudged elastic bands for an interstitial's hops (89 atoms, at least 4 paths, minima and saddles relaxed again with 177 atoms): 56 min on 16 vCPUs (AMD EPYC)."]}}